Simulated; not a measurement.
{"material": "amorphous Co₈₄Hf₁₆", "nominal_atomic_percent": {"Co": 84.0, "Hf": 16.0}, "how_its_cells_were_made": "The learned potential PET-OMat-S 1.0 cooled 4 melts of about 100 atoms (starting temperature 1800 to 2000 K) at 14 to 16 K/ps, with its pressure corrected to DFT's, to 45% of their starting temperature, and then to 300 K in a few ps. VASP, in r²SCAN at one k-point, with collinear spin from a ferromagnetic start, then relaxed each glass's atoms and volume at 0 K. So fast a quench leaves more disorder than a real glass has, and the composition may really crystallise or unmix.", "cell": "Number 2 of 4. One cell's values scatter about the glass's.", "atoms_in_the_cell": {"Co": 84, "Hf": 16}, "structure": {"method": "A learned potential's quench, relaxed in r²SCAN by VASP.", "cubic_cell_side_angstrom": 10.75, "positions_angstrom": {"Co": [[5.3, 8.39, 1.17], [9.77, 10.13, 1.39], [0.43, 8.55, 10.31], [2.03, 4.37, 2.64], [5.63, 9.19, 3.5], [7.87, 5.18, 10.29], [1.79, 2.95, 0.53], [5.04, 5.45, 6.49], [9.51, 7.39, 5.61], [2.79, 8.28, 8.84], [9.15, 2.0, 2.72], [6.45, 5.13, 4.27], [3.42, 9.12, 2.31], [1.18, 7.61, 5.11], [8.74, 5.13, 5.37], [9.51, 8.96, 3.59], [3.12, 1.53, 9.91], [1.33, 1.01, 5.17], [3.91, 10.02, 0.01], [1.32, 6.51, 9.32], [9.47, 7.84, 1.42], [7.16, 7.22, 0.39], [7.73, 2.63, 4.8], [10.43, 1.8, 0.73], [5.77, 0.78, 4.12], [2.77, 6.74, 6.67], [3.0, 4.28, 6.65], [2.49, 5.22, 0.4], [3.83, 1.23, 5.93], [0.85, 8.44, 2.08], [4.45, 4.6, 2.43], [10.18, 10.61, 9.84], [9.29, 0.85, 5.05], [2.46, 1.54, 7.64], [2.54, 2.97, 4.58], [4.88, 7.97, 9.71], [7.01, 4.09, 6.64], [8.16, 1.63, 7.04], [8.07, 10.51, 8.56], [6.33, 9.79, 10.31], [0.83, 8.33, 7.5], [3.56, 5.84, 8.84], [5.63, 7.43, 5.09], [7.67, 3.52, 8.8], [5.22, 1.36, 10.65], [6.7, 5.06, 1.76], [1.84, 10.34, 9.04], [10.71, 0.27, 3.29], [4.75, 7.84, 7.22], [6.29, 3.44, 0.03], [10.57, 9.55, 5.55], [9.48, 3.45, 7.02], [3.43, 0.25, 3.83], [6.57, 2.58, 2.54], [4.08, 3.75, 10.5], [7.29, 6.75, 6.4], [4.87, 5.99, 0.41], [2.48, 6.72, 2.72], [9.07, 5.62, 1.39], [5.02, 9.79, 5.69], [1.62, 9.53, 3.89], [0.63, 6.37, 0.91], [7.83, 0.19, 3.28], [8.48, 4.3, 3.2], [1.3, 1.99, 2.73], [9.18, 1.9, 9.28], [1.69, 5.18, 4.87], [2.82, 7.68, 0.43], [5.49, 0.04, 1.82], [2.23, 3.84, 8.93], [3.51, 8.11, 4.49], [8.52, 3.37, 0.86], [4.97, 6.86, 2.81], [9.57, 6.72, 10.03], [8.53, 9.01, 10.39], [7.47, 9.24, 1.8], [6.08, 1.25, 6.46], [8.71, 5.57, 7.94], [10.65, 3.9, 1.87], [0.86, 1.82, 9.41], [1.0, 3.1, 6.91], [6.66, 1.49, 8.91], [3.85, 5.66, 4.52], [6.69, 8.65, 8.2]], "Hf": [[2.5, 9.71, 6.4], [6.19, 5.95, 8.72], [10.59, 6.23, 3.45], [9.24, 8.22, 8.02], [4.74, 10.5, 8.3], [10.57, 3.21, 4.58], [4.77, 3.04, 8.11], [0.37, 5.67, 7.0], [7.62, 7.17, 3.39], [5.06, 3.2, 4.86], [7.59, 9.63, 5.73], [3.87, 2.13, 2.0], [7.81, 0.93, 0.57], [10.59, 0.54, 7.33], [10.48, 4.22, 9.86], [1.6, 10.73, 0.95]]}}, "density": {"method": "The volume that VASP's r²SCAN gave after the learned potential's quench.", "known_error": "Against 31 measured amorphous metals it was 3% high on average, and its root-mean-square error in a change was 9%.", "g_per_cm3": 10.4}}